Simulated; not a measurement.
{"formula": "Ti2Ni2IrPdAl2", "space_group": "P-4m2", "property": "Mössbauer parameters", "of": {"nucleus": "193Ir"}, "method": {"name": "r²SCAN", "program": "dft", "known_error": "These runs use the DFT code's usual PAW data, as the ground state did."}, "notes": ["The hyperfine field rests on the calculated magnetic order, leaves out its orbital and dipolar parts, which can be as large, and isn't given as a value. It has hardly been tested at this nucleus, and may be several times off.", "Spin–orbit coupling is left out, which can move the gradients at and beside Ir. In our tests it moved some heavy elements' by next to nothing, and Bi's in Bi₂Se₃ by over half.", "The gradients are those of the magnetic state, whose order, uneven filling of the orbitals or slight distortion can give a site a gradient or an asymmetry that the structure's symmetry forbids."], "caution": "The crystal's structure or ground state is in some doubt; see the notes after the results.", "structure": {"cell": {"a": 4.237, "c": 6.091}, "sites": [["Ti", "2g", 0, 0.5, 0.245], ["Ni", "1a", 0, 0, 0], ["Ni", "1c", 0.5, 0.5, 0.5], ["Ir", "1b", 0.5, 0.5, 0], ["Pd", "1d", 0, 0, 0.5], ["Al", "2g", 0, 0.5, 0.7485]], "relaxed_in": "r²SCAN", "starting_structure": "a calculated one from the Open Quantum Materials Database"}, "values": {"sites": {"Ir": {"isomer_shift_mm_per_s": 1.44, "quadrupole_splitting_mm_per_s": -0.14, "Vzz_1e21_V_per_m2": -0.9, "asymmetry": 0.32, "Vzz_axis": "at 43° to its shortest bond (to Ti)", "contact_hyperfine_field_T": null}}}, "ground_state": {"method": "r²SCAN", "program": "dft", "energy_above_hull_meV_per_atom": 29, "magnetic_order": "antiferromagnetic", "kind_of_order_is_decided_in_this_method": false}, "notes_on_the_results": {"notes": ["The parameters are for atoms at rest. Velocities are for the γ ray of 73 keV. The splitting has the sign of eQVzz, for the ground level's tabulated quadrupole moment Q of +751 mb (Stone, IAEA, INDC(NDS)-0833, 2021).", "At Ir, a coarser mesh of k-points changes the quadrupole splitting by 0.01 mm/s.", "At Ir the calculation gives a contact hyperfine field of size 1.7 T.", "By Löwdin's projections in the DFT code, Ir's d orbitals hold 8.07 electrons, and dxy + dx²−y² − (dxz + dyz)/2 − dz² is −0.03, with z along the axis of Vzz. These counts move charge from anions to cations, so they compare only between sites with like neighbours, and to about 0.03 electron. A positive imbalance makes Vzz more positive, but uneven p orbitals, which aren't counted, often outweigh it.", "The isomer shift is against Ir metal, from the density at the nucleus by a straight line that is fitted to the measured shifts of 7 sites. So few sites make the known error itself unsure, and five of them are complex ions, which we calculated in salts of our own choice.", "The remaining notes are on the crystal's structure and ground state.", "Only some starts reach its moments, and DFT often gives such a metal moments that the real one lacks, so this one's may not be real."]}, "run_times": {"this_property": ["r²SCAN single point with electric field gradients (16 atoms, 864 k-points, spin-polarised): 4.5 min on 16 vCPUs (Intel Xeon).", "r²SCAN single point with electric field gradients on a coarser k-mesh as a check (16 atoms, 384 k-points, spin-polarised): 77 s on 16 vCPUs (Intel Xeon).", "r²SCAN single point (16 atoms, 384 k-points, spin-polarised): 83 s on 16 vCPUs (AMD EPYC).", "Together these used 1.9 vCPU-hours."]}}